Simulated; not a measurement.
{"formula": "Sc2PoS2", "space_group": "Immm", "property": "spin–orbit splittings at the band edges", "method": {"name": "r²SCAN with spin–orbit coupling", "program": "dft", "known_error": "In our tests on 11 semiconductors with no atom heavier than tellurium, r²SCAN's split-off energies were typically 5% under the measured ones (in Carrier and Wei, arXiv:cond-mat/0403409), while its gaps are usually too narrow, and its spin splittings have had only one test against measurement (Sakano et al., arXiv:1205.3005)."}, "notes": ["The bands, and so the gap, were made self-consistent with spin–orbit coupling, with no atom moved.", "The crystal has an inversion, which with time reversal keeps every level twofold, so no band's spins are split.", "Coordinates of k are in the reciprocal axes of the conventional cell.", "The remaining notes are on the crystal's structure and ground state.", "Nearly all the compounds of Po from which the hull is built are copies of like elements' compounds, so a missing competing phase is likelier than usual.", "The ground state's two gaps alone don't show whether spin–orbit coupling has inverted the bands.", "Without spin–orbit coupling, the gap in r²SCAN+rVV10 of a compound of Pb, Bi or Po can be far wider than the real one, as it is in PbTe and Bi₂Te₃.", "With spin–orbit coupling a gap in r²SCAN+rVV10 is usually too narrow, unless the bands are inverted, so it needn't be nearer the real one than the gap without."], "caution": "Some of these results are doubtful; see the notes after them.", "structure": {"cell": {"a": 3.941, "b": 5.076, "c": 12.798}, "sites": [["Sc", "4i", 0, 0, 0.1737], ["Po", "2b", 0, 0.5, 0.5], ["S", "4j", 0.5, 0, 0.3029]], "relaxed_in": "r²SCAN+rVV10", "starting_structure": "a guess, made by putting other elements into another crystal's structure, with its cell estimated from like compounds, by learned potentials and a fit to DFT's volumes"}, "values": {"r²SCAN_gap_without_the_coupling_eV": 0.65, "r²SCAN_gap_with_the_coupling_eV": 0.36, "valence_top_at": "Γ", "conduction_bottom_at": "near k = (0.27, 0, 1)", "valence_spin_splitting_meV": 0, "valence_spin_splitting_coefficient_α_eV_Å": 0, "conduction_spin_splitting_meV": 0, "conduction_spin_splitting_coefficient_α_eV_Å": 0}, "ground_state": {"method": "r²SCAN+rVV10", "program": "dft", "energy_above_hull_meV_per_atom": 36, "magnetic_order": "none"}, "notes_on_the_results": {"notes": ["In so narrow a gap the coupling may have inverted the bands, which this calculation doesn't check.", "Without the coupling, the valence edge at Γ has three levels within 780 meV. With it, the second pair of levels there lies 642 meV lower than the first, and the third 1.87 eV lower. The closest fit to one threefold level has a split-off energy of 1.44 eV. That doesn't count as a value, since levels so far apart may be unrelated, and fit by chance.", "Without the coupling, the conduction edge isn't a threefold level that lies clear of the other bands, so it gets no split-off energy."]}, "run_times": {"this_property": ["r²SCAN single point, 2 runs (5 atoms): 6 s (72 k-points) and 11 s (320 k-points) on 4 vCPUs (Intel Xeon).", "r²SCAN single point with band energies, 3 runs (5 atoms, 200 k-points): from 7 s (bands at 11 k-points) to 18 s (bands at 185 k-points) on 4 vCPUs (Intel Xeon), summing to 33 s.", "r²SCAN+SOC single point with band energies (5 atoms, 144 k-points, with a search for the band edges over many further k-points): 30 s on 16 vCPUs (Intel Xeon).", "Together these used 11 vCPU-minutes."]}}